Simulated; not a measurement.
{"step": "Al(C2H5)3* + CoCl2* → Al(C2H5)3Cl* + CoCl*", "face": "CoAl(110)", "about": "Part of a network of reactions for the thermal atomic layer deposition of CoAl on itself. The slab was cut from the crystal at rev-vdW-DF2's lattice (a = 2.839 Å), and is 6.2 Å thick, with its lowest 50% of atoms held and Al and Co outermost. It's the face that NiAl and RhAl have lowest in rev-vdW-DF2, and its surface energy is 5% above that of CoAl's own lowest, (210), at the middle of the film's range of chemical potentials. In rev-vdW-DF2's tests of this slab with Cl, CO and an adatom, a finer k-mesh than the energies' moved an energy of adsorption by up to 0.02 eV (0.8%), a wider cell (where the site was the same) by 0.006 eV (0.3%), and more held layers by 0.04 eV (1.9%), where the percentages are of those energies' mean size. The clean slab has no moment in rev-vdW-DF2, but r²SCAN+rVV10 has a magnetic state that is 41 meV an atom lower, which isn't used.", "method": "Plane-wave PAW DFT in our DFT code. rev-vdW-DF2 made the structures and vibrations, from starts that learned potentials proposed, and r²SCAN+rVV10, optB88-vdW and RPBE are single points on those structures. optB88-vdW is close kin to rev-vdW-DF2, so their agreement shows little, and RPBE has no dispersion, so it binds large fragments too weakly. A star marks what is adsorbed. Each fragment is alone in its cell on a clean face, where a film that grows is crowded and rough. Energies are electronic, with no zero-point energy unless they say so. The slab is Al56Co56, with its lowest 56 atoms held, in a cell of 1.60 nm² by 25 Å, with a dipole correction. Its k-mesh is 2×2 shifted for structures and 2×2 shifted for energies, which are extrapolated from a Gaussian smearing of 0.2 eV. Each energy had a search for lower electronic states. rev-vdW-DF2's also tested for a magnet, and the other methods have spin only where it found one. Wavenumbers are with the slab held still, so by the reduced mass the stretch of a bond to one of its atoms is too low, by up to about half where that atom is much the lighter. Reactants and products are each at their lowest found, and apart, from runs that aren't among those timed here. For a metal complex that any cycle doses, a whole silane, H2, O2, O3 and N2O, that is only among the forms in which it lands from the gas. Atoms count as bonded within 1.22 times the sum of their covalent radii plus 0.1 Å, and hollows of different stacking aren't told apart.", "search": "The learned potential PET-MAD began 18 scans and 40 guesses with the bonds half made, and refined the lowest, which it also tried at 24 other places. Another learned potential climbed from 32 copies of the lowest tops. DFT tried 2 of the lowest paths, and a lower one may exist. Moves between sites and conformers are taken to be faster than the step. One calculator jumped between all these structures, which is the likely cause of any warning on its trajectory's energy.", "known_errors": ["Against 15 barriers of small molecules on Ru, Rh, Ir and NiAl, derived from measurements (three are those of functionals that match molecular beams, one of them RPBE), the mean absolute error was 0.41 eV (46% of the mean size) in rev-vdW-DF2, 0.50 (55%) in r²SCAN+rVV10, 0.35 (39%) in optB88-vdW and 0.16 (18%) in RPBE. On average rev-vdW-DF2 put the 7 from the gas 0.56 eV (77%) too low, the 5 splittings on the surface 0.29 eV (31%) too low and the 3 recombinations 0.28 eV (22%) too high. In rev-vdW-DF2, 29 differences between them of over 0.2 eV (0.87 on average) were 58% off, and 86% had the right sign. So rev-vdW-DF2 missed our pass mark (0.2 eV and 25%, with differences under 50% off and 85% right in sign). RPBE met it. Trends between faces are barely tested. No measured case had a halogen, a precursor or a large ligand, or was on Mo or a silicide.", "In all 26 whole reactions that were checked against tabulated enthalpies (of metal halides, carbonyls and RuO₄), all four methods put the way from the gaseous precursor to the film too far uphill, by a mean 1.6 to 1.9 eV a molecule (47% to 57% of the mean size). Their spread doesn't show this error, and how it's shared among the steps is unknown.", "A random 162 steps were searched again on PET-MAD alone, about three times as hard and from another seed. In rev-vdW-DF2 its top was over 0.1 eV lower (about 14% of a typical barrier) in 24, and that much higher in 11. Only 10 of the lower ones were converged saddles that lead to the products, and those were at most 0.5 eV lower.", "As a test of the program alone, VASP made r²SCAN+rVV10 single points on the same structures for 1099 steps of smaller fragments without spin. Its barriers differed from our DFT code's by a mean 0.004 eV (0.6% of their mean size), and by at most 0.03."], "outcome": "On the lowest proposed path DFT couldn't converge this step's saddle, so the barrier is only an estimate, which may be too high or too low. The top is no stationary point: DFT relaxed it with its reacting coordinates held where PET-MAD's path was highest, and with springs on any other bond within the adsorbate that was about to part. ", "reaction_energy_eV": {"rev-vdW-DF2": -0.14, "optB88-vdW": -0.04, "RPBE": 0.05, "signs": "differ, but only by RPBE's"}, "in_rev-vdW-DF2": {"apart": {"Al(C2H5)3*": "Al to 2 Al and 2 Co; C to 1 Co", "CoCl2*": "Co to 2 Al and 2 Co; Cl to 1 Co (×2)", "Al(C2H5)3Cl*": "Al to 2 Al and 2 Co; C to 1 Co; H to 1 Co (×2); C to 1 Al and 1 Co; Cl to 1 Al", "CoCl*": "Co to 2 Al and 2 Co"}, "at_the_top": {"bonds_to_the_slab_Å": {"Al1–Co(s)": [2.49, 2.65], "Al1–Al(s)": [2.83, 3.04], "C16–Co(s)": [2.14], "H22–Co(s)": [1.81], "Co23–Co(s)": [2.2, 2.41], "Co23–Al(s)": [2.6, 2.63], "Cl24–Co(s)": [2.27], "Cl24–Al(s)": [2.47]}, "own_bonds_Å": {"Al1–C2": 2.02, "C2–C5": 1.53, "Al1–C9": 2.02, "C9–C12": 1.54, "Al1–C16": 2.34, "Al1–H18": 1.93, "C16–C19": 1.53, "C19–H22": 1.14, "Co23–Cl25": 2.11}, "bader_charge_e": -1.0, "bader_charges_e": {"Al1": 1.96, "C2": -0.65, "C5": 0.03, "C9": -0.63, "C12": 0.03, "C16": -0.38, "C19": 0.01, "Co23": 0.1, "Cl24": -0.64, "Cl25": -0.53}, "work_function_eV": {"clean": 5.01, "with_it": 5.01}, "d_band_centre_of_the_bonded_atoms_when_clean_eV": -0.72, "moment_of_the_cell_μB": 3.48, "largest_move_of_a_slab_atom_Å": 0.27, "wavenumbers_cm-1": "65i 30 49 54 67 77 82 100 112 114 116 127 134 139 148 165 174 179 210 223 240 242 254 274 313 349 395 396 490 560 585 603 623 888 897 910 931 938 971 988 990 998 1152 1156 1178 1210 1213 1271 1297 1358 1362 1379 1385 1392 1433 1439 1446 1446 1452 1471 2484 2694 2779 2874 2884 2895 2910 2910 2922 2943 2952 2972 2983 2992 2998", "structure_Å": "Al1 0.00 0.00 2.07; C2 -1.14 1.28 3.14; H3 -1.36 0.69 4.06; H4 -2.13 1.43 2.66; C5 -0.56 2.63 3.55; H6 -1.22 3.18 4.24; H7 0.42 2.54 4.04; H8 -0.42 3.29 2.67; C9 1.49 -0.86 3.12; H10 1.61 -1.92 2.81; H11 2.45 -0.38 2.87; C12 1.26 -0.78 4.64; H13 0.33 -1.29 4.95; H14 2.09 -1.24 5.21; H15 1.18 0.27 4.98; C16 -1.42 -1.86 1.99; H17 -0.94 -2.86 2.07; H18 -0.96 -1.43 2.92; C19 -2.89 -2.03 2.39; H20 -3.40 -1.07 2.55; H21 -2.99 -2.63 3.31; H22 -3.52 -2.64 1.67; Co23 4.89 3.33 1.63; Cl24 2.44 2.28 1.87; Cl25 5.69 3.98 3.47; Al(s) -1.07 1.55 -0.03; Al(s) 1.29 -1.77 -0.04; Co(s) -1.09 -0.98 0.06; Co(s) 1.29 0.71 -0.13; Co(s) -3.36 -2.54 -0.14; Al(s) 3.57 4.87 0.00; Al(s) 5.94 1.50 0.06; Co(s) 5.93 4.00 -0.18; Co(s) 3.58 2.28 -0.10; Al(s) 1.20 3.27 -0.02"}}, "notes": ["Whatever has over nine atoms other than H is in a wider cell than the rest. Each energy is taken against its own cell's clean slab.", "In RPBE the top lies below the reactants or the products, so the barrier is only the rise to the higher of those."], "doubts": ["Some of these results are doubtful; see the notes after them."], "notes_on_the_results": {"doubts": ["CoCl2* has a moment, but r²SCAN+rVV10 would make the whole slab a magnet. So that method ran without spin, and its energy includes rev-vdW-DF2's change with spin, of -0.02 eV.", "CoCl* has a moment, but r²SCAN+rVV10 would make the whole slab a magnet. So that method ran without spin, and its energy includes rev-vdW-DF2's change with spin, of -0.49 eV.", "CoCl* had the program's warning on its electronic state: lower energy magnetic state.", "The top has a moment, but r²SCAN+rVV10 would make the whole slab a magnet. So that method ran without spin, and its energy includes rev-vdW-DF2's change with spin, of -0.53 eV."]}, "run_times": ["a search for a fragment's poses with the learned potential PET-MAD (134 atoms): 2,632 s on 16 vCPUs (Intel Xeon).", "a search for a step's saddles with the learned potential PET-MAD (137 atoms): 2,473 s on 16 vCPUs (AMD EPYC).", "rev-vdW-DF2 search for a saddle and its ends in our DFT code, with the learned potential PET-MAD choosing the steps (137 atoms): 3,619 s on 16 vCPUs (AMD EPYC).", "rev-vdW-DF2 relaxation of a slab in our DFT code (112 atoms): 90 s on 16 vCPUs (AMD EPYC).", "rev-vdW-DF2 single point on a slab in our DFT code, with a search for lower electronic states, 4 runs (112 to 137 atoms): 39 to 2,512 s each on 16 vCPUs (AMD EPYC, Intel Xeon).", "r²SCAN+rVV10 single point on a slab in our DFT code, with a search for lower electronic states, 2 runs (112 to 137 atoms): 229 to 595 s each on 16 vCPUs (AMD EPYC, Intel Xeon).", "optB88-vdW single point on a slab in our DFT code, with a search for lower electronic states, 2 runs (112 to 137 atoms): 59 to 2,103 s each on 16 vCPUs (AMD EPYC).", "RPBE single point on a slab in our DFT code, with a search for lower electronic states, 2 runs (112 to 137 atoms): 37 to 981 s each on 16 vCPUs (AMD EPYC).", "searches for saddles and their ends with a learned potential, and not DFT (137 atoms): 32 s on one shared H100.", "rev-vdW-DF2 force constants of an adsorbate by finite differences in our DFT code, 5 runs (137 atoms): 1,601 to 6,683 s each on 16 vCPUs (AMD EPYC, Intel Xeon)."]}